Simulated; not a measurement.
{"formula": "LaYS3", "space_group": "Pnma", "property": "dielectric response", "method": {"name": "r²SCAN perturbation theory, at 0 K", "program": "dft", "known_error": "In our tests against measurements, in r²SCAN, electronic permittivities of main-group and closed-shell compounds were typically 4% too high (65 crystals), and static ones under 20 were 4% off (85, mostly measured at room temperature)."}, "notes": ["In our tests on crystals that have gaps under 1.5 eV and no Pb or Bi, the electronic permittivity was up to 40% off.", "The indices and the reflectance, at normal incidence, hold well below the gap and above the vibrations, and the polarisability is by Clausius and Mossotti's relation. A single permittivity is a mean over directions, and the single index and the reflectance follow from the mean electronic permittivity. The principal indices are listed lowest first, and the birefringence is their spread.", "Tensors have x along a and y in the plane of a and b, and a Born tensor is that of the atom at its site's listed position, with a row for each direction of the field. An element's sites are numbered in the structure's order.", "The listed frequencies are harmonic, at Γ and transverse, with each degenerate set given once. Stability away from Γ wasn't calculated.", "The remaining notes are on the crystal's structure and ground state.", "The gap in r²SCAN is typically 20 to 30% too narrow, by our tests."], "caution": "Some of these results are doubtful; see the notes after them.", "structure": {"cell": {"a": 7.493, "b": 4.056, "c": 15.453}, "sites": [["La", "4c", 0.1425, 0.25, 0.1999], ["Y", "4c", 0.2716, 0.25, 0.9565], ["S", "4c", 0.0127, 0.25, 0.3961], ["S", "4c", 0.1517, 0.25, 0.7851], ["S", "4c", 0.372, 0.25, 0.5599]], "relaxed_in": "r²SCAN", "starting_structure": "a calculated one from the Alexandria database"}, "values": {"static_permittivity": 18.7, "electronic_permittivity": 6.91, "ionic_permittivity": 11.8, "refractive_index": 2.63, "principal_refractive_indices": [2.607, 2.631, 2.645], "birefringence": 0.037, "reflectance_below_the_gap": 0.201, "electronic_polarisability_Å3_per_formula_unit": 18.6, "static_permittivity_tensor": [[18.6, 0, 0], [0, 17.3, 0], [0, 0, 20.3]], "electronic_permittivity_tensor": [[6.8, 0, 0], [0, 6.92, 0], [0, 0, 7.0]], "born_charges_e": [{"site": "La", "mean": 4.2, "tensor": [[3.83, 0, 0], [0, 4.62, 0], [-0.12, 0, 4.16]]}, {"site": "Y", "mean": 3.83, "tensor": [[3.77, 0, 0.1], [0, 3.88, 0], [-0.11, 0, 3.83]]}, {"site": "S1", "mean": -2.64, "tensor": [[-2.82, 0, 0.04], [0, -2.26, 0], [-0.25, 0, -2.83]]}, {"site": "S2", "mean": -2.69, "tensor": [[-2.65, 0, 0.31], [0, -3.1, 0], [0.37, 0, -2.33]]}, {"site": "S3", "mean": -2.7, "tensor": [[-2.13, 0, -0.32], [0, -3.13, 0], [-0.29, 0, -2.84]]}], "infrared_active_frequencies_cm-1": [64, 80, 90, 99, 129, 133, 152, 154, 156, 184, 185, 199, 201, 210, 220, 230, 237, 252, 282, 300, 318, 321], "permittivity_that_each_adds": [0.02, 0.24, 0.1, 0.0, 2.22, 0.16, 0.32, 1.42, 0.01, 0.0, 1.36, 0.57, 0.01, 3.04, 1.74, 0.31, 0.1, 0.05, 0.01, 0.13, 0.01, 0.0], "other_optical_frequencies_cm-1": [52, 59, 62, 84, 88, 93, 97, 104, 105, 107, 122, 152, 161, 161, 182, 188, 203, 205, 210, 212, 218, 219, 219, 223, 224, 228, 230, 240, 242, 244, 245, 280, 288, 291, 321], "highest_polar_longitudinal_frequency_cm-1": 333}, "ground_state": {"method": "r²SCAN", "program": "dft", "energy_above_hull_meV_per_atom": 8, "magnetic_order": "none"}, "notes_on_the_results": {"notes": ["The k-mesh may be coarse for the vibrations. It wasn't refined further, since a small error in their forces would change the static permittivity by under 4%.", "The least direct gap is only 1.20 eV in r²SCAN, whose gaps are usually too narrow, so the electronic permittivity and the figures that grow with it may be too large. In our tests r²SCAN's ε∞ was 7% above measurement in GaAs, but 29% in Cu₂O, whose band edge has d states.", "Of the 11.8 that the ions add to the mean permittivity, 3.04 comes from the vibration at 210 cm⁻¹ (kinetic energy 67% S and 26% Y), 2.22 from that at 129 cm⁻¹ (49% La and 42% S) and 1.74 from that at 220 cm⁻¹ (63% S and 36% Y). The lowest vibration that adds 0.1 or more is at 80 cm⁻¹ (49% La, 33% Y and 18% S), and adds 0.24. The polar vibrations' mean frequency, weighted by what each adds and taken over inverse squares, is 164 cm⁻¹.", "The lowest optical vibration's kinetic energy is 80% La and 14% S, and the highest one's 98% S.", "The structure's symmetry forbids piezoelectricity.", "The remaining notes are on the crystal's structure and ground state.", "The crystal lies 8 meV per atom above another structure of this formula, one from the Materials Project in space group P2_1/m."]}, "run_times": {"this_property": ["r²SCAN DFPT Γ-point phonons, permittivity and Born charges with their ground state (20 atoms, 60 k-points, further k-points of its own for the field's response): 2.6 min on 16 vCPUs (Intel Xeon)."]}}